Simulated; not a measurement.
{"formula": "MgAuIn", "space_group": "P-62m", "property": "plasma frequency and Fermi velocity", "method": {"name": "r²SCAN", "program": "The DFT code and BoltzTraP2 26.3.1", "known_error": "In our tests on 28 metals, its plasma frequencies missed the measured ones by 13% in the median and were mostly too high, most of all in the magnets Fe and FeSn, at 1.7 and 2.6 times the measured."}, "notes": ["BoltzTraP2 interpolated the bands from 627 irreducible k-points. The sums over the Fermi surface are at 300 K, without spin–orbit coupling. The plasma frequency is Drude's, unscreened. All electrons are taken to have one mean free path λ, which isn't calculated. Correlations that make electrons heavier are left out."], "structure": {"cell": {"a": 7.722, "c": 3.522}, "sites": [["Mg", "3f", 0.3836, 0, 0], ["Au", "1a", 0, 0, 0], ["Au", "2d", "1/3", "2/3", 0.5], ["In", "3g", 0.7163, 0, 0.5]], "relaxed_in": "r²SCAN", "starting_structure": "a calculated one from the Open Quantum Materials Database"}, "values": {"plasma_frequency_eV": 5.88, "rms_fermi_velocity_1e5_m_per_s": 9.37, "resistivity_times_mean_free_path_1e-16_ohm_m2": 14.6, "lowest_plasma_frequency_eV": 5.72, "highest_plasma_frequency_eV": 6.19, "resistivity_times_mean_free_path_along_best_axis_1e-16_ohm_m2": 13.3, "resistivity_times_mean_free_path_along_worst_axis_1e-16_ohm_m2": 15.4}, "ground_state": {"method": "r²SCAN", "program": "dft", "energy_above_hull_meV_per_atom": 48, "magnetic_order": "none"}, "notes_on_the_results": {"notes": ["The plasma frequency is 5.72 eV in the ab plane and 6.19 along c, with a root mean square of 5.88. On their own k-mesh, these sums have 0.30 states per eV and atom at the Fermi level.", "The resistivity times λ is 15.4 × 10⁻¹⁶ Ω m² in the ab plane and 13.3 along c, with a harmonic mean of 14.6.", "The remaining notes are on the crystal's structure and ground state.", "The crystal lies 48 meV per atom above another structure of this formula, one from Alexandria in space group F-43m."]}, "run_times": {"this_property": ["r²SCAN single point with band energies (9 atoms, 275 k-points, bands at 49 k-points): 19 s on 4 vCPUs (AMD EPYC).", "r²SCAN single point with band energies, 6 runs (9 atoms, 275 k-points): from 12 s (bands at 120 k-points) to 34 s (bands at 627 k-points) on 16 vCPUs (AMD EPYC), summing to 2.0 min.", "BoltzTraP2, band interpolation and Boltzmann transport, 4 runs (9 atoms, 6 bands): from 11 s (120 irreducible k-points) to 13 s (266 irreducible k-points) on 4 vCPUs (AMD EPYC), summing to 49 s.", "Together these used 37 vCPU-minutes."]}}